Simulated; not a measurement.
{"formula": "InTe", "space_group": "P6_3/mmc", "property": "refractive index and optical absorption", "method": {"name": "r²SCAN+rVV10 by independent particles, moved to HSE06's gap, without excitons, local fields, phonons or spin–orbit coupling", "program": "dft", "known_error": "In our tests on 54 crystals with direct gaps over 1.2 eV, it missed the refractive index measured below the gap by 3% on average, while Abbe numbers were about a quarter too high, and absorption near the edge was often only half the measured."}, "notes": ["Local fields would lower the index and the absorption most for light polarised perpendicular to its layers. In our tests on four layered semiconductors, that index less the one within the layers was 0.2 to 0.6 too high, so a large birefringence may be half the real one, and a small one many times too small or of the wrong sign. If p, d or f levels of Te form a band edge, spin–orbit coupling mixes them, which can shrink the spread between polarisations.", "The onsets share the error of HSE06's gap. In our tests on 150 semiconductors to which it gave 1 to 4 eV, HSE06 missed the measured gap by 0.3 eV on average, and was up to about 1 eV too narrow in ionic ones.", "The remaining notes are on the crystal's structure and ground state.", "Without spin–orbit coupling, a narrow gap in r²SCAN+rVV10 of a compound of Sb, Te, Hg or Tl can be too wide as well as too narrow.", "With spin–orbit coupling a gap in r²SCAN+rVV10 is usually too narrow, so it needn't be nearer the real one than the gap without."], "caution": "Some of these results are doubtful; see the notes after them.", "structure": {"cell": {"a": 4.307, "c": 17.887}, "sites": [["In", "4f", "1/3", "2/3", 0.1723], ["Te", "4f", "1/3", "2/3", 0.595]], "relaxed_in": "r²SCAN+rVV10", "starting_structure": "a calculated one from the Alexandria database"}, "values": {"refractive_index_at_long_wavelengths": 2.97, "electronic_permittivity": 8.82, "refractive_index_at_589_nm": 3.45, "refractive_index_at_589_nm_by_polarisation": {"across c": 3.42, "along c": 3.51}, "birefringence_at_long_wavelengths": 0.126, "birefringence_at_589_nm": 0.092, "abbe_number": null, "onset_of_direct_absorption_at_1_per_μm_eV": 1.32, "onset_above_band_gap_eV": 0.31, "onset_of_direct_absorption_at_10_per_μm_eV": 2.61, "direct_absorption_at_589_nm_per_μm": 2.5, "efficiency_of_an_ideal_solar_cell_0.5_μm_thick_by_direct_absorption_percent": 22.7}, "ground_state": {"method": "r²SCAN+rVV10", "program": "dft", "energy_above_hull_meV_per_atom": 0, "magnetic_order": "none"}, "notes_on_the_results": {"notes": ["Every transition is moved up by 0.27 eV, which makes the least direct gap 1.09 eV, as in HSE06. The band gap in HSE06 is 1.01 eV, and without phonons nothing is absorbed between the two.", "The transition across r²SCAN+rVV10's least direct gap, at Γ, is allowed: its Kane energy 2|p|²/m is 3.20 eV, as a mean over polarisations (0.00 across c and 9.6 along c).", "Some polarisation reaches 1 per μm at 1.11 eV, and at 2.10 eV all of them do, a spread of 0.99 eV. By axis, it is first reached at 2.10 eV across c and 1.11 eV along c.", "Up to 8 eV, the mean ε₂, smoothed, has peaks of 21 at 3.9 eV and 11 at 5.9 eV.", "Light of 589 nm lies above the direct gap, so the index there is the real part of a complex one, which we haven't tested and which can change fast with the wavelength. The mean index rises by 0.5684 from 656 to 486 nm, for an Abbe number of 4.3, which doesn't count, since the crystal absorbs at or near those wavelengths.", "Sunlight (AM1.5G) offers 47.4 mA/cm² above the band gap of 1.01 eV, of which a film 500 nm thick on a mirror, with no reflection at its front, absorbs 34.5 by direct transitions. With only the radiative loss of a perfect absorber with that gap, a film's efficiency would be 22.7%.", "Spin–orbit coupling, which is left out, narrows the least direct gap by 0.12 eV, and may move the onsets by as much."]}, "run_times": {"this_property": ["HSE06 single point with band energies (8 atoms, 98 k-points, bands at 2 k-points): 36 s on 16 vCPUs (AMD EPYC).", "r²SCAN+rVV10 single point with independent-particle optics, 2 runs (8 atoms, 128 k-points): 22 s (1 k-point for the optics, 15 empty bands) and 5.0 min (50 empty bands) on 4 vCPUs (AMD EPYC).", "Together these used 31 vCPU-minutes."]}}